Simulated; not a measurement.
{"property": "XPS core-level shifts at a defect", "host": "zinc-blende InP", "formula": "InP", "space_group": "F-43m", "defect": "an interstitial In", "symbol": "In_i(+3)", "charge": 3, "series": ["Core-level shifts of the host's atoms around native defects in zinc-blende InP"], "method": "Every value is calculated by DFT, and not measured, in the plane-wave PAW program VASP 6.6.1. The cell has 216 sites, on a lattice from r²SCAN in our DFT code, with one mean-value k-point, a cutoff of 320 eV and the PAW files In and P_GW. The In that gets a hole has In_d instead, whose d shell is in the valence, both with the hole and without, but not in the relaxation or the table of atoms. The start is the lowest state of this charge in an earlier search of many sites, shapes and spins, in r²SCAN and HSE06. Its relaxation is in the meta-GGA r²SCAN, as a closed shell. That state's bonds, charges and core levels are used to choose at most three atoms, within 5.5 Å of the defect. On that structure, r²SCAN, the screened hybrid HSE06 and the GGA PBEsol give each one's binding energy as the difference of two total energies (ΔSCF), without and with a whole core hole. Its electron leaves the cell, the valence electrons relax, and the atoms and the other core electrons are held. The hole has no spin, and there is no spin–orbit coupling. Such an energy holds a constant of the PAW file, so only its shift is given, from a reference in the same supercell. Our own code aligns each cell with the perfect one by its far atoms' core levels, and takes out the potential of a charged defect's images, as Kumagai and Oba's point charges (Phys. Rev. B 89, 195205) in the crystal's calculated static permittivity. Bader charges are from critic2, with the smooth valence density summed in the whole density's basins, so they can differ from all-electron ones. The warm-ups start from neutral atoms' density, which in a charged cell draws a harmless warning from VASP's mixer (BRMIX).", "definitions": "A positive shift is to a higher binding energy. It's that between two peaks of one sample, with one Fermi level, in the limit of few defects. A defect that moves the Fermi level also moves all the peaks together, which isn't counted. A charged defect's own potential is counted, with no screening by free carriers or by a nearby defect of the other sign. The initial-state part is from the Kohn–Sham core level in the ground state, and the screening part is the rest, which is negative where the electrons screen the hole better than at the reference. The final state is the one that an SCF with a closed shell reached, and there are no satellites, widths or intensities. Few atoms lie beside a dilute defect, so a shift doesn't show that its peak could be seen. A small v is a vacancy.", "lab_check": "This method missed its lab check, whose mark was a mean miss of 25%. On 36 shifts of a host's atom with one or two known bonds changed, r²SCAN's mean miss was 0.63 eV, or 56% of the measured shifts' mean size (59% in HSE06 and 52% in PBEsol). Of the 34 that were measured at 0.3 eV or more, it gave 33 the right sign and 1 almost no shift, but it gave the smaller shift of Si–H in silicon the wrong sign. All are lines of O, C, Si, Ge or As, so no metal's line was checked, and none was measured at a lone defect in a bulk crystal. They are of the same bond at a surface, at an interface or in a film, where its strain, screening and charge differ. Our shift was too large in 13 of the 14 where our defect was charged (mostly O–H), and too small in 15 of the 22 where it was neutral. On 6 shifts between two forms of a guest, mostly in heavily doped or implanted samples, r²SCAN's mean miss was 2.55 eV (89%), with every sign right. Most of that miss is from two shifts in SiO₂ between forms of opposite charge, which it made about 2.5 times too large.", "known_error": "In our tests in r²SCAN, a cell about twice as large moved 35 shifts at 16 charged defects by a mean 0.02 eV (1.5% of their mean size) and at most 0.08, and 12 shifts at 6 neutral ones by a mean 0.04 eV (6%) and at most 0.15, at a deep defect in silicon. A cutoff of 600 eV with harder PAW files for the light elements moved 20 shifts by a mean 0.01 eV (0.7%). Like atoms' core levels in the perfect cells differ by up to 0.04 eV, and mostly by under 0.01, so a shift of under 0.1 eV means little. Searching 47 defects again, with three times the random moves, found a state that was over 0.1 eV lower at 5 of their 154 stable charges (3%), all in oxides.", "notes": ["With one k-point, atoms that should be alike beside a deep defect in silicon can differ in their places and shifts, and the most shifted of them is the one given. This host's narrow gap probably gives it the same error.", "In our tests on a few gas molecules, the frozen core of this PAW file for P made P 2p shifts about 8% larger than all-electron ΔSCF's in PySCF."], "lines": [{"line": "In 3d", "atom": "In1", "which": "part of the defect itself, on no site of In's own or sharing one", "neighbours_in_r²SCAN": "4 P at 2.58 Å and 6 In at 3.17 Å", "Bader_charge_in_r²SCAN_e": 0.81, "against": "the line of In in the perfect crystal", "note": "With the hole the lowest empty level lies only 0.04 eV in r²SCAN above the highest filled one, at this k-point. So some charge may have fallen towards that hole, or another final state may lie close by, and this shift is less sure.", "shift_eV": {"r²SCAN": 1.53, "HSE06": 1.62}, "no_value": {"PBEsol": "With the core hole, a level was partly filled."}, "agreement_between_methods": "The two methods agree on the sign. They span 0.09 eV, or 6% of their mean size.", "parts_in_r²SCAN_eV": {"initial_state": 1.71, "screening": -0.18}, "alignment_and_images_included_in_r²SCAN_eV": 0.56, "reference_sites_in_r²SCAN": [{"neighbours": "4 P at 2.56 Å", "Bader_charge_e": 0.82}]}, {"line": "P 2p", "atom": "P5", "which": "of the P at and around the defect, the one with the largest initial-state shift, which is on or near a site of its own, 2.6 Å from the nearest part of the defect", "neighbours_in_r²SCAN": "5 In at 2.58 to 2.71 Å", "Bader_charge_in_r²SCAN_e": -0.9, "against": "the line of P in the perfect crystal", "shift_eV": {"r²SCAN": 1.01, "HSE06": 1.05, "PBEsol": 0.94}, "agreement_between_methods": "The three methods agree on the sign. They span 0.11 eV, or 11% of their mean size.", "parts_in_r²SCAN_eV": {"initial_state": 1.11, "screening": -0.1}, "alignment_and_images_included_in_r²SCAN_eV": 0.55, "reference_sites_in_r²SCAN": [{"neighbours": "4 In at 2.56 Å", "Bader_charge_e": -0.82}]}], "structure_in_r²SCAN": {"shape": "One In lies between the sites, with 4 P at 2.58 Å and 6 In at 3.17 Å.", "largest_force_eV_per_Å": 0.02, "triplet_above_the_closed_shell_at_this_structure_and_k_point_eV": 0.98, "nearest_and_most_shifted_atoms": {"columns": "atom, x, y and z (Å from the defect's middle), Bader charge (e), and initial-state shift (eV; In 3d and P 2p) from its own site in the perfect crystal, or for one of the defect's own atoms from its reference. The initial-state shifts of In are rough here, with the d shell frozen, which has moved them by up to 0.6 eV, or more than their size", "rows": ["In1 0.000 0.000 0.000 +0.81 +1.59", "P2 -1.488 1.487 1.486 -0.90 +1.10", "P3 1.488 1.487 -1.487 -0.90 +1.11", "P4 -1.490 -1.487 -1.485 -0.90 +1.11", "P5 1.488 -1.487 1.488 -0.90 +1.11", "In6 0.000 0.001 3.170 +0.81 +1.03", "In7 -0.002 0.001 -3.170 +0.81 +1.02", "In8 -0.002 -3.170 0.002 +0.81 +1.02", "In9 3.170 0.001 0.000 +0.81 +1.02", "In10 -0.001 3.171 0.000 +0.81 +1.02", "In11 -3.173 0.001 0.000 +0.81 +1.02", "P12 1.514 -4.479 -1.513 -0.80 +0.66", "P13 1.514 -1.514 -4.480 -0.80 +0.66", "P14 4.479 1.515 1.516 -0.80 +0.66", "P15 -1.517 1.517 -4.479 -0.80 +0.67", "P16 4.481 -1.515 -1.514 -0.80 +0.66"]}, "primitive_cell_Å": ["2.9534 -2.9534 0.0000", "-2.9534 0.0000 -2.9533", "2.9534 2.9534 0.0000"], "supercell_matrix": [[-3, -6, -3], [-3, 0, 3], [-3, 0, -3]], "nearest_image_Å": 17.7}, "run_times": ["r²SCAN relaxation in VASP, with core levels and a triplet's single point (217 atoms): 713 s on 16 vCPUs (AMD EPYC).", "r²SCAN relaxation of the perfect cell in VASP, with core levels (216 atoms): 286 s on 16 vCPUs (Intel Xeon).", "r²SCAN single point in VASP, and its Bader charges in critic2, 2 runs (216 to 217 atoms): 446 to 470 s each on 16 vCPUs (AMD EPYC).", "r²SCAN single points without a core hole and with each, in VASP, from a semilocal warm-up, 4 runs (216 to 217 atoms): 763 to 1,050 s each on 16 vCPUs (AMD EPYC).", "HSE06 single point without a core hole, in VASP, from a semilocal warm-up, 4 runs (216 to 217 atoms): 1,438 to 2,700 s each on 16 vCPUs (AMD EPYC).", "HSE06 single point with a core hole, in VASP, from a semilocal warm-up, 4 runs (216 to 217 atoms): 1,504 to 2,738 s each on 16 vCPUs (AMD EPYC, Intel Xeon).", "PBEsol single points without a core hole and with each, in VASP, from a semilocal warm-up, 4 runs (216 to 217 atoms): 291 to 674 s each on 16 vCPUs (AMD EPYC).", "PBEsol single point without a core hole, in VASP, from a semilocal warm-up (216 atoms): 126 s on 16 vCPUs (Intel Xeon)."]}